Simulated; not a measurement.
{"formula": "La3Fe2Ru4", "space_group": "P-1", "property": "Mössbauer parameters", "of": {"nucleus": "99Ru"}, "method": {"name": "r²SCAN", "program": "dft", "known_error": "In our tests its isomer shifts missed 11 measured ones by 0.06 mm/s on average, of a range of 1.9."}, "notes": ["The parameters are for atoms at rest. Velocities are for the γ ray of 89.4 keV. The coupling is eQVzz, for the excited level's tabulated quadrupole moment Q of +231 mb (Stone, IAEA, INDC(NDS)-0833, 2021). A site's number counts its element's sites in the structure's order.", "The hyperfine field rests on the calculated magnetic order, leaves out its orbital and dipolar parts, which can be as large, and isn't given as a value. In our tests on two oxides, with parallel spins, it was 0.9 and 2.9 times the measured one.", "The isomer shift is against Ru metal, from the density at the nucleus by a straight line that is fitted to the measured shifts of 11 sites. Four of those are complex ions, which we calculated in salts of our own choice. We haven't compared this nucleus's calculated couplings with measured ones.", "The gradients are those of the magnetic state, whose order, uneven filling of the orbitals or slight distortion can give a site a gradient or an asymmetry that the structure's symmetry forbids.", "The remaining notes are on the crystal's structure and ground state.", "r²SCAN puts the magnetic metals Cr, Fe and Co too low in energy beside many of their compounds, so one that has been made can seem unstable, most of all where that element is among its competing phases.", "r²SCAN can give a metal moments that are too large, or that the real one lacks, and can choose the wrong order."], "caution": "The crystal's structure or ground state is in some doubt; see the notes after the results.", "values": {"sites": {"Ru1": {"isomer_shift_mm_per_s": -0.02, "quadrupole_coupling_mm_per_s": -0.64, "Vzz_1e21_V_per_m2": -8.22, "asymmetry": 0.42, "Vzz_axis": "at 36° to its shortest bond (to Fe)", "contact_hyperfine_field_T": null}, "Ru2": {"isomer_shift_mm_per_s": 0.0, "quadrupole_coupling_mm_per_s": -0.62, "Vzz_1e21_V_per_m2": -8.02, "asymmetry": 0.2, "Vzz_axis": "at 38° to its shortest bond (to Fe)", "contact_hyperfine_field_T": null}, "Ru3": {"isomer_shift_mm_per_s": 0.05, "quadrupole_coupling_mm_per_s": -0.54, "Vzz_1e21_V_per_m2": -6.93, "asymmetry": 0.6, "Vzz_axis": "at 28° to its shortest bond (to Fe)", "contact_hyperfine_field_T": null}, "Ru4": {"isomer_shift_mm_per_s": 0.01, "quadrupole_coupling_mm_per_s": -0.66, "Vzz_1e21_V_per_m2": -8.53, "asymmetry": 0.39, "Vzz_axis": "at 39° to its shortest bond (to Fe)", "contact_hyperfine_field_T": null}, "Ru5": {"isomer_shift_mm_per_s": 0.04, "quadrupole_coupling_mm_per_s": -0.53, "Vzz_1e21_V_per_m2": -6.86, "asymmetry": 0.65, "Vzz_axis": "at 27° to its shortest bond (to Fe)", "contact_hyperfine_field_T": null}}, "mean_isomer_shift_mm_per_s": 0.02}, "structure": {"cell": {"a": 5.213, "b": 5.284, "c": 13.805, "alpha": 85.31, "beta": 86.78, "gamma": 62.04}, "sites": [["La", "2i", 0.1437, 0.1688, 0.21], ["La", "2i", 0.166, 0.1707, 0.4585], ["La", "2i", 0.4893, 0.4987, 0.1263], ["Fe", "1a", 0, 0, 0], ["Fe", "1d", 0.5, 0, 0], ["Fe", "2i", 0.3475, 0.3308, 0.6665], ["Ru", "1c", 0, 0.5, 0], ["Ru", "1h", 0.5, 0.5, 0.5], ["Ru", "2i", 0.1512, 0.6705, 0.3317], ["Ru", "2i", 0.1961, 0.1531, 0.8392], ["Ru", "2i", 0.3454, 0.8322, 0.6663]], "relaxed_in": "r²SCAN", "starting_structure": "a guess, made by putting other elements into another crystal's structure, and relaxing or resizing it with learned potentials"}, "ground_state": {"method": "r²SCAN", "program": "dft", "energy_above_hull_meV_per_atom": 75, "magnetic_order": "antiferromagnetic", "kind_of_order_is_decided_in_this_method": false}, "notes_on_the_results": {"notes": ["At Ru1 the calculation gives a contact hyperfine field of size 25.8 T.", "At Ru2 the calculation gives a contact hyperfine field of zero.", "At Ru3 the calculation gives a contact hyperfine field of size 13.3 T.", "At Ru4 the calculation gives a contact hyperfine field of size 9.2 T.", "At Ru5 the calculation gives a contact hyperfine field of size 15.8 T.", "By Löwdin's projections, Ru1's d orbitals hold 7.47 electrons, and dxy + dx²−y² − (dxz + dyz)/2 − dz² is +0.21, with z along the axis of Vzz; Ru2's d orbitals hold 7.43 electrons, and dxy + dx²−y² − (dxz + dyz)/2 − dz² is +0.26, with z along the axis of Vzz; Ru4's d orbitals hold 7.46 electrons, and dxy + dx²−y² − (dxz + dyz)/2 − dz² is +0.24, with z along the axis of Vzz. These counts move charge from anions to cations, so they compare only between sites with like neighbours, and to about 0.03 electron. A positive imbalance makes Vzz more positive, but uneven p orbitals, which aren't counted, often outweigh it.", "The remaining notes are on the crystal's structure and ground state.", "The magnetic order is undecided, since the lowest states are too close to rank with confidence."]}, "run_times": {"this_property": ["r²SCAN single point with electric field gradients, 2 runs (36 atoms, spin-polarised): 12 min (96 k-points) and 15 min (160 k-points) on 16 vCPUs (Intel Xeon).", "r²SCAN single point (36 atoms, 144 k-points, spin-polarised): 5.8 min on 16 vCPUs (AMD EPYC).", "Together these used 8.7 vCPU-hours."]}}